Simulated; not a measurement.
{"formula": "Ca5Si2N6", "space_group": "C2/c", "property": "lattice thermal conductivity", "of": {"temperature_K": 600}, "method": {"name": "the phonons' Boltzmann equation with three-phonon, four-phonon and isotope scattering, and wave-like tunnelling between branches, on forces from r²SCAN", "program": "The DFT code, phono3py 4.13 and FourPhonon 1.3, with our own scripts for the force constants", "known_error": "In our test of r²SCAN near 300 K on 7 crystals with such strongly damped phonons, it was typically a factor of 1.4 from the measured value, and mostly too low."}, "notes": ["The crystal is taken as perfectly ordered, and any mixing of its elements on one kind of site, as in a solid solution, would usually lower the conductivity, and greatly if their masses differ widely.", "The conductivity is a mean over directions, for the perfect lattice as it is at 0 K, whether or not that survives to this temperature.", "The force constants were fitted to the forces in 70 randomly displaced supercells, with Born charges found by perturbation theory with r²SCAN.", "The strongest bonds set the cubic forces' share, which says little of a loosely held atom.", "The carriers' medians are weighted by the heat that each mode carries, and that of the free path needn't be the product of the other two. These medians follow whichever modes still carry the heat, so more scattering can raise them.", "Branches are counted from the lowest at each wavevector.", "The phonons' mesh has 210 wavevectors, and a listed mode's share of the heat is that of all its equivalent wavevectors together. The modes nearest Γ also stand for the longer waves that the mesh misses, so their shares, and those of the lowest frequencies, depend on the mesh. The four-phonon rates are sampled at random, so the lifetime and share of a mode that is scattered mostly that way can be far off.", "Tunnelling between branches is in the conductivity, and is left out of the shares of the heat and of the medians.", "An element's sites are numbered in the order in which the structure lists them.", "Wavevectors q are in the reciprocal axes of the conventional cell.", "The remaining notes are on the crystal's structure and ground state.", "The gap in r²SCAN is typically 20 to 30% too narrow, by our tests."], "caution": "Some of these results are doubtful; see the notes after them.", "structure": {"cell": {"a": 9.788, "b": 6.029, "c": 12.696, "beta": 100.23}, "sites": [["Ca", "4e", 0, 0.119, 0.25], ["Ca", "8f", 0.0646, 0.2399, 0.9989], ["Ca", "8f", 0.1534, 0.4142, 0.7163], ["Si", "8f", 0.2233, 0.37, 0.4241], ["N", "8f", 0.0584, 0.4566, 0.3727], ["N", "8f", 0.1511, 0.0419, 0.6478], ["N", "8f", 0.2242, 0.0689, 0.4376]], "relaxed_in": "r²SCAN", "starting_structure": "a calculated one from the Materials Project"}, "values": {"conductivity_W_per_m_K": 1.6, "conductivity_by_axis_W_per_m_K": {"a": 1.8, "b": 1.4, "c": 1.6}, "isotopically_pure_conductivity_W_per_m_K": 1.6, "conductivity_in_100_nm_grains_W_per_m_K": 1.6, "conductivity_by_axis_within_one_100_nm_grain_W_per_m_K": {"a": 1.7, "b": 1.4, "c": 1.6}, "frequency_below_which_heat_is_carried_in_100_nm_grains_cm-1": {"50%": 150, "90%": 758}, "percent_of_heat_by_the_lowest_three_branches_in_100_nm_grains": 31, "lattice_thermal_diffusivity_mm2_per_s": 0.61, "isochoric_heat_capacity_MJ_per_m3_K": 2.66, "heat_carriers": {"median_free_path_nm": 1.2, "median_speed_km_per_s": 2.2, "median_lifetime_ps": 0.58, "percent_of_heat_capacity_that_carries_half_the_heat": 4.6}, "frequency_below_which_heat_is_carried_cm-1": {"50%": 139, "90%": 701}, "percent_of_heat_by_frequency_cm-1": {"0 to 100": 41, "100 to 200": 22, "200 to 300": 13, "300 to 400": 5, "400 to 500": 4, "500 to 600": 1, "600 to 700": 3, "700 to 800": 3, "800 to 900": 6, "over 900": 1}, "percent_of_heat_by_branch": {"1": 13, "2": 15, "3": 6, "4": 3, "5": 5, "6": 2, "7 to 78": 57}, "modes_that_carry_the_most_heat": [{"branch": 1, "at": "q = (0, 0, 1/3)", "equivalent_wavevectors": 2, "frequency_cm-1": 37, "speed_km_per_s": 4.0, "lifetime_ps": 6.7, "percent_of_heat": 3.0}, {"branch": 2, "at": "q = (1/5, 0, 0)", "equivalent_wavevectors": 2, "frequency_cm-1": 29, "speed_km_per_s": 4.1, "lifetime_ps": 8.2, "percent_of_heat": 2.7}, {"branch": 2, "at": "q = (1/5, 1/7, 0)", "equivalent_wavevectors": 4, "frequency_cm-1": 45, "speed_km_per_s": 4.0, "lifetime_ps": 3.8, "percent_of_heat": 2.4}, {"branch": 3, "at": "q = (0, 1/7, 0)", "equivalent_wavevectors": 2, "frequency_cm-1": 52, "speed_km_per_s": 6.3, "lifetime_ps": 2.4, "percent_of_heat": 2.4}, {"branch": 5, "at": "q = (1/5, 0, −1/3)", "equivalent_wavevectors": 2, "frequency_cm-1": 85, "speed_km_per_s": 6.1, "lifetime_ps": 2.4, "percent_of_heat": 2.3}, {"branch": 1, "at": "q = (1/5, 0, 0)", "equivalent_wavevectors": 2, "frequency_cm-1": 28, "speed_km_per_s": 4.1, "lifetime_ps": 6.9, "percent_of_heat": 2.2}, {"branch": 2, "at": "q = (0, 0, 1/3)", "equivalent_wavevectors": 2, "frequency_cm-1": 37, "speed_km_per_s": 4.0, "lifetime_ps": 4.3, "percent_of_heat": 1.9}, {"branch": 2, "at": "q = (0, 1/7, 0)", "equivalent_wavevectors": 2, "frequency_cm-1": 36, "speed_km_per_s": 4.4, "lifetime_ps": 3.5, "percent_of_heat": 1.6}], "heat_capacity_weighted_anharmonic_linewidth_percent_of_frequency": 5.4, "cubic_forces_at_classical_thermal_displacements_percent_of_harmonic": 19, "four_phonon_percent_of_heat_carrying_phonons_scattering": 26, "tunnelling_percent_of_conductivity": 49}, "ground_state": {"method": "r²SCAN", "program": "dft", "energy_above_hull_meV_per_atom": 0, "magnetic_order": "none"}, "notes_on_the_results": {"notes": ["The conductivity would be 26% higher without four-phonon scattering, and unchanged in the relaxation-time approximation.", "Our own correction for the longest sound waves, which phono3py's mesh samples poorly, gives 6% of the conductivity.", "The grains' walls are taken to scatter every phonon. The conductivity in grains includes 0.80 W/(m K) of tunnelling, which was calculated again with the walls' scattering added to the modes' widths. The values by axis within one grain include tunnelling.", "Tunnelling isn't calculated again for the mean values without four-phonon scattering and with one isotope of each element, but is held at 0.80 W/(m K).", "By the fitted force constants, the lowest optical mode at Γ is 76 cm⁻¹, moving the atoms mostly along a, with 93% of its kinetic energy on Ca (90% on Ca2); and the lowest mode of the waves that double the cell, at q = (0, 0, 1/2), is 50 cm⁻¹, with 72% of its kinetic energy on Ca (40% on Ca2 and 24% on Ca3), 17% on N and 11% on Si. A mode can be low because its atoms are heavy, so these shares needn't show which atom is held most loosely.", "At 600 K its phonons are strongly damped. Heat then also shifts their frequencies, which is left out, and can change the value by a third or more.", "A separate calculation of its harmonic spectrum, by frozen waves, found no imaginary mode at its own wavevectors."]}, "run_times": {"this_property": ["Drawing of randomly displaced supercells: 3 s on 4 vCPUs (Intel Xeon).", "r²SCAN single point, 72 runs: from 7 s (78 atoms, 4 k-points) to 31 s (130 atoms, 6 k-points) on 16 vCPUs (AMD EPYC), summing to 18 min.", "r²SCAN single point, 2 runs (78 atoms, 2 k-points): 15 s each on 4 vCPUs (AMD EPYC).", "r²SCAN DFPT permittivity and Born charges with their ground state (26 atoms, 50 k-points, further k-points of its own for the field's response): 34 s on 16 vCPUs (AMD EPYC).", "phono3py and FourPhonon, phonon Boltzmann transport with three-phonon scattering and randomly sampled four-phonon processes, after a fit of force constants to given forces (26 atoms, 210 three-phonon q-points): 7.1 min on 16 vCPUs (Intel Xeon).", "Together these used 6.9 vCPU-hours."]}}